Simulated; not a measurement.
{"formula": "Ca2InN", "space_group": "Cmcm", "property": "core-level shift in X-ray photoemission", "of": {"line": "Ca 2p", "reference": "calcium, in space group 225"}, "method": {"name": "r²SCAN without spin–orbit coupling, with a core electron lifted to the Fermi level on one atom in a supercell of 48 atoms, and the valence electrons relaxed (ΔSCF). Our own script subtracts the reference crystal's result", "program": "VASP 6.6.1", "known_error": "In our tests on 43 lines of metals it missed the measured shifts by 0.3 eV on average, and Pd's and Pt's in intermetallics were about 0.6 too high."}, "notes": ["The sites of Ca are numbered as the structure lists them, and a value without a site is the mean over its atoms.", "A positive shift is a higher binding energy than the reference's. The initial-state part is from the level's depth in the ground state, and the screening part is positive where the hole is screened less well than in the reference. Satellites, vibrations and surfaces are left out.", "The level's depth is from the crystal's own cell, and the screening part from two runs of the supercell with the same settings, with the hole and without. There the hole's atom is a species of its own, and the others may have softer PAW files.", "The reference was calculated at its measured structure."], "structure": {"cell": {"a": 3.484, "b": 20.298, "c": 4.972}, "sites": [["Ca", "4c", 0, 0.1217, 0.25], ["Ca", "4c", 0, 0.281, 0.25], ["In", "4c", 0, 0.4617, 0.25], ["N", "4c", 0, 0.6995, 0.25]], "relaxed_in": "r²SCAN", "starting_structure": "a measured one from the Crystallography Open Database"}, "values": {"binding_energy_from_the_fermi_level_eV": 344.39, "binding_energy_shift_eV": -1.81, "initial_state_part_eV": -2.77, "screening_part_eV": 0.96, "binding_energy_from_the_fermi_level_by_site_eV": {"Ca1": 344.61, "Ca2": 344.17}, "binding_energy_shift_by_site_eV": {"Ca1": -1.59, "Ca2": -2.03}, "initial_state_part_by_site_eV": {"Ca1": -2.42, "Ca2": -3.13}, "screening_part_by_site_eV": {"Ca1": 0.83, "Ca2": 1.1}, "counted_from": "the Fermi level", "reference_counted_from": "the Fermi level"}, "ground_state": {"method": "r²SCAN", "program": "our DFT code", "energy_above_hull_meV_per_atom": 0, "magnetic_order": "none"}, "run_times": {"this_property": ["VASP, r²SCAN ground state with its core levels, 2 runs: 11 s (1 atom, 17×17×17 k-mesh) and 91 s (8 atoms, 560 k-points) on 16 vCPUs (Intel Xeon).", "VASP, r²SCAN ΔSCF core-level binding energy from a ground state and a core-hole run, 3 runs: from 11 min to 15 min (both of those: 48 atoms, 36 k-points) on 16 vCPUs (AMD EPYC), summing to 42 min.", "Together these used 12 vCPU-hours.", "Its runs, timed or not, include those on its reference."]}}